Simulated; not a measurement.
{"formula": "Cs2Sn(IO3)6", "space_group": "R-3", "property": "Bader charges", "method": {"name": "r²SCAN, with Bader's analysis of the density", "program": "our DFT code", "known_error": "In our tests on over 100 crystals, our DFT code's and VASP's mean charges of an element differed by 0.01 e in the median, and by about 0.3 e at most, in perchlorates, where our DFT code's match a calculation with all the electrons."}, "notes": ["Sites are numbered by element in the order of the structure's list, and are given only where an element's atoms differ by 0.05 e or more.", "A Bader charge is not an oxidation state: in a salt it's usually smaller, and in an alloy it also counts how the atoms share the space.", "Our own script averages the atoms' charges, and gives any maximum of the density on a bond between two like atoms of a non-metal or metalloid to those atoms.", "The values leave out spin–orbit coupling.", "The remaining notes are on the crystal's structure and ground state.", "The gap in r²SCAN is typically 20 to 30% too narrow, by our tests."], "values": {"mean_charges_e": {"Cs": 0.91, "Sn": 2.67, "I": 2.7, "O": -1.15}, "charges_of_unlike_sites_e": {"O1": -1.14, "O2": -1.2, "O3": -1.11}, "mean_basin_volumes_Å3": {"Cs": 32.9, "Sn": 9.8, "I": 17.4, "O": 16.2}}, "structure": {"cell": {"a": 11.768, "c": 11.804}, "sites": [["Cs", "6c", 0, 0, 0.3385], ["Sn", "3a", 0, 0, 0], ["I", "18f", 0.0227, 0.4065, 0.7766], ["O", "18f", 0.0348, 0.5738, 0.3598], ["O", "18f", 0.0557, 0.1544, 0.1094], ["O", "18f", 0.0594, 0.5375, 0.13]], "relaxed_in": "r²SCAN", "starting_structure": "a calculated one from the Materials Cloud three-dimensional crystals database, as copied in the data set Massive Atomic Diversity"}, "ground_state": {"method": "r²SCAN", "program": "our DFT code", "energy_above_hull_meV_per_atom": 0, "magnetic_order": "none"}, "run_times": {"this_property": ["Our DFT code, r²SCAN single point with Bader charges (27 atoms, 100 k-points): 11 s on 16 vCPUs (AMD EPYC)."]}}